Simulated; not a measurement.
{"material": "monolayer antimonene on Ti₂CCl₂", "family": "contacts to monolayer semiconductors", "design": {"channel": "antimonene", "contact": "Ti2CCl2", "face": null}, "system": "monolayer antimonene on Ti₂CCl₂", "channel": "antimonene", "contact": "Ti₂CCl₂", "contact_structure": "chlorine-ended MXene", "contact_face": "(0001)", "method": "One unstrained sheet on a slab of the contact, relaxed in r²SCAN+rVV10 by our DFT code, with 0.1 eV of Gaussian smearing, from a structure that the learned potential PET-MAD had chosen and relaxed. The free sheet's HSE06 band edges, with spin–orbit shifts from r²SCAN in VASP, are placed by the electrostatic potential at the sheet's innermost atoms. The values are the cells' weighted mean.", "check_against_measurements": {"summary": "Against published spectra of 18 monolayers on clean conductors (such as those of Bruix et al.), hole barriers were 0.20 eV off (root mean square, and 0.64 at worst), and the change from one channel to another 0.13 eV off, while three monolayer transistors' electron barriers (Xing et al. and Liu et al.) were 0.16 to 0.63 eV under the calculated ones. The change from one contact to another is much less sure: in those spectra it was 0.23 eV off, no better than predicting no change (0.20), and in devices, mostly of thicker flakes that were calculated as one sheet, it was 0.34 eV off against 0.42, a gain that rests on one laboratory's series, with only 5 of 14 large calculated changes measured at half their size or more. One more measured contact gave no result, as its relaxation didn't settle. A later comparison, with one spectrum each of MoSSe, WSSe, PtTe₂, phosphorene, arsenene and PbI₂ (such as that of Sakano et al.), was worse: their hole barriers were 0.38 eV off (0.73 for phosphorene), and a change of channel 0.41 eV, against 0.73 for predicting none. Beyond those, only the dichalcogenides of Mo and W, PtSe₂, InSe and GaSe were compared. The other properties, the metallic compounds and most of the other contacts weren't.", "properties": {"electron barrier": {"bar": "missed, with an error of 0.23 eV in a change of contact in spectra, against 0.20 for predicting no change, though it met the bar in devices and, over all the spectra, for a change of channel", "least_change_taken_as_resolved": "0.45 eV"}, "hole barrier": {"bar": "missed, with an error of 0.23 eV in a change of contact in spectra, against 0.20 for predicting no change, though it met the bar in devices and, over all the spectra, for a change of channel", "least_change_taken_as_resolved": "0.45 eV"}}, "failed": {"a barrier's change between two contacts, against spectra": "an error in a change of 0.23 eV, against a bar of 0.40 and 0.20 for predicting no change, though it beat that against devices"}}, "limits": "This is an ideal, clean and static contact to an undoped sheet, unlike a metal that is evaporated straight onto one. The free sheet's edges are moved rigidly, which leaves out the contact's screening of the gap and the mixing of their states. Barriers read from transistors can be far lower. Only pure Fe, Co and Ni have spin, and no charge density wave is looked for, though a contact's free top layer can relax into one. The sheet can shift one thin slab's work function by up to about 0.3 eV.", "definitions": "The electron barrier is the sheet's conduction edge less the Fermi level, and the hole barrier the Fermi level less its valence edge. The spacing is between the two facing planes of atoms. The work of separation parts the two without letting either relax.", "free_sheet": {"structure": "buckled honeycomb", "lattice_A": [4.071, 4.071], "ionisation_energy_eV": 4.9, "electron_affinity_eV": 3.431}, "values": {"electron_barrier_eV": 1.013, "hole_barrier_eV": 0.457, "work_function_of_slab_underside_eV": 4.374, "vacuum_level_change_on_adding_sheet_eV": 0.078, "rigid_work_of_separation_J_per_m2": 0.212, "spacing_between_outer_planes_A": 3.637}, "cells": [{"contact_thickness": "2 layers", "contact_strains": [-0.0429, -0.0429], "area_A2": 57.4, "weight": 1, "values": {"electron_barrier_eV": 1.013, "hole_barrier_eV": 0.457, "work_function_of_slab_underside_eV": 4.374, "vacuum_level_change_on_adding_sheet_eV": 0.078, "rigid_work_of_separation_J_per_m2": 0.212, "spacing_between_outer_planes_A": 3.637}, "largest_force_eV_per_A": 0.005, "structure_from_learned_potential": {"cell_A": [[8.141, 0.0, 0.0], [-4.071, 7.051, 0.0], [0.0, 0.0, 33.887]], "symbols": ["Sb", "Sb", "Sb", "Sb", "Sb", "Sb", "Sb", "Sb", "Cl", "Cl", "Cl", "Cl", "Cl", "Cl", "Cl", "Ti", "Ti", "Ti", "Ti", "Ti", "Ti", "Ti", "C", "C", "C", "C", "C", "C", "C", "Ti", "Ti", "Ti", "Ti", "Ti", "Ti", "Ti", "Cl", "Cl", "Cl", "Cl", "Cl", "Cl", "Cl", "Cl", "Cl", "Cl", "Cl", "Cl", "Cl", "Cl", "Ti", "Ti", "Ti", "Ti", "Ti", "Ti", "Ti", "C", "C", "C", "C", "C", "C", "C", "Ti", "Ti", "Ti", "Ti", "Ti", "Ti", "Ti", "Cl", "Cl", "Cl", "Cl", "Cl", "Cl", "Cl"], "positions_A": [[0.519, 3.049, 25.248], [2.566, 4.224, 26.873], [-1.509, 6.568, 25.243], [0.534, 7.744, 26.875], [4.599, 3.043, 25.234], [6.624, 4.22, 26.887], [2.57, 6.574, 25.231], [4.598, 7.747, 26.882], [0.005, 0.001, 21.611], [2.908, 1.011, 21.613], [0.582, 3.02, 21.589], [-1.745, 5.029, 21.611], [5.819, 2.011, 21.614], [3.484, 4.032, 21.61], [1.158, 6.04, 21.613], [4.653, 5.374, 19.902], [-0.582, 6.381, 19.904], [1.165, 1.344, 19.897], [-1.165, 3.358, 19.897], [6.397, 0.337, 19.904], [4.072, 2.353, 19.904], [1.745, 4.368, 19.897], [-2.326, 6.713, 18.757], [4.652, 0.671, 18.76], [2.327, 2.686, 18.756], [-0.001, 4.701, 18.756], [-0.582, 1.677, 18.756], [5.231, 3.693, 18.757], [2.908, 5.709, 18.757], [-0.002, 0.001, 17.609], [2.907, 1.008, 17.61], [0.58, 3.023, 17.608], [-1.747, 5.037, 17.609], [5.812, 2.015, 17.61], [3.487, 4.031, 17.609], [1.161, 6.046, 17.61], [4.652, 5.372, 15.908], [-0.582, 6.379, 15.908], [1.163, 1.343, 15.908], [-1.163, 3.357, 15.908], [6.397, 0.336, 15.908], [4.071, 2.35, 15.908], [1.745, 4.365, 15.908], [0.0, 0.0, 12.704], [2.908, 1.007, 12.704], [0.582, 3.022, 12.704], [-1.745, 5.036, 12.704], [5.815, 2.014, 12.704], [3.489, 4.029, 12.704], [1.163, 6.043, 12.704], [4.652, 5.372, 10.999], [-0.582, 6.379, 10.999], [1.163, 1.343, 10.999], [-1.163, 3.357, 10.999], [6.397, 0.336, 10.999], [4.071, 2.35, 10.999], [1.745, 4.365, 10.999], [-2.326, 6.715, 9.851], [4.652, 0.672, 9.851], [2.326, 2.686, 9.851], [0.0, 4.7, 9.851], [-0.582, 1.679, 9.851], [5.234, 3.693, 9.851], [2.908, 5.708, 9.851], [0.0, 0.0, 8.704], [2.908, 1.007, 8.704], [0.582, 3.022, 8.704], [-1.745, 5.036, 8.704], [5.815, 2.014, 8.704], [3.489, 4.029, 8.704], [1.163, 6.043, 8.704], [4.652, 5.372, 7.0], [-0.582, 6.379, 7.0], [1.163, 1.343, 7.0], [-1.163, 3.357, 7.0], [6.397, 0.336, 7.0], [4.071, 2.35, 7.0], [1.745, 4.365, 7.0]]}, "structure_after_dft": {"cell_A": [[8.141, 0.0, 0.0], [-4.071, 7.051, 0.0], [0.0, 0.0, 33.887]], "symbols": ["Sb", "Sb", "Sb", "Sb", "Sb", "Sb", "Sb", "Sb", "Cl", "Cl", "Cl", "Cl", "Cl", "Cl", "Cl", "Ti", "Ti", "Ti", "Ti", "Ti", "Ti", "Ti", "C", "C", "C", "C", "C", "C", "C", "Ti", "Ti", "Ti", "Ti", "Ti", "Ti", "Ti", "Cl", "Cl", "Cl", "Cl", "Cl", "Cl", "Cl", "Cl", "Cl", "Cl", "Cl", "Cl", "Cl", "Cl", "Ti", "Ti", "Ti", "Ti", "Ti", "Ti", "Ti", "C", "C", "C", "C", "C", "C", "C", "Ti", "Ti", "Ti", "Ti", "Ti", "Ti", "Ti", "Cl", "Cl", "Cl", "Cl", "Cl", "Cl", "Cl"], "positions_A": [[0.522, 3.044, 25.191], [2.568, 4.226, 26.794], [-1.514, 6.563, 25.159], [0.524, 7.742, 26.776], [4.591, 3.045, 25.159], [6.617, 4.221, 26.796], [2.567, 6.57, 25.159], [4.599, 7.734, 26.796], [0.004, 0.002, 21.534], [2.909, 1.012, 21.533], [0.582, 3.022, 21.511], [-1.744, 5.032, 21.533], [5.819, 2.013, 21.534], [3.486, 4.032, 21.532], [1.16, 6.042, 21.532], [4.652, 5.372, 19.822], [-0.582, 6.379, 19.822], [1.164, 1.343, 19.818], [-1.164, 3.357, 19.818], [6.398, 0.336, 19.822], [4.071, 2.351, 19.822], [1.745, 4.366, 19.818], [-2.325, 6.714, 18.699], [4.653, 0.672, 18.701], [2.327, 2.686, 18.698], [-0.0, 4.701, 18.698], [-0.581, 1.678, 18.698], [5.233, 3.694, 18.699], [2.909, 5.709, 18.699], [0.001, 0.0, 17.577], [2.909, 1.007, 17.578], [0.582, 3.022, 17.576], [-1.745, 5.036, 17.577], [5.815, 2.014, 17.578], [3.49, 4.03, 17.577], [1.164, 6.044, 17.578], [4.652, 5.372, 15.869], [-0.582, 6.379, 15.869], [1.163, 1.343, 15.869], [-1.163, 3.357, 15.869], [6.397, 0.336, 15.869], [4.071, 2.35, 15.869], [1.745, 4.365, 15.869], [0.0, 0.0, 12.753], [2.908, 1.007, 12.753], [0.582, 3.022, 12.753], [-1.745, 5.036, 12.753], [5.815, 2.014, 12.753], [3.489, 4.029, 12.753], [1.163, 6.043, 12.753], [4.652, 5.372, 11.045], [-0.582, 6.379, 11.045], [1.163, 1.343, 11.045], [-1.163, 3.357, 11.045], [6.397, 0.336, 11.045], [4.071, 2.35, 11.045], [1.745, 4.365, 11.045], [-2.326, 6.715, 9.923], [4.652, 0.672, 9.923], [2.326, 2.686, 9.923], [0.0, 4.7, 9.923], [-0.582, 1.679, 9.923], [5.234, 3.693, 9.923], [2.908, 5.708, 9.923], [0.0, 0.0, 8.801], [2.908, 1.007, 8.801], [0.582, 3.022, 8.801], [-1.745, 5.036, 8.801], [5.815, 2.014, 8.801], [3.489, 4.029, 8.801], [1.163, 6.043, 8.801], [4.652, 5.372, 7.092], [-0.582, 6.379, 7.092], [1.163, 1.343, 7.092], [-1.163, 3.357, 7.092], [6.397, 0.336, 7.092], [4.071, 2.35, 7.092], [1.745, 4.365, 7.092]]}}], "run_times": ["starting structure from the learned potential PET-MAD (78 atoms): 52 s on 16 vCPUs (AMD EPYC).", "r²SCAN+rVV10 relaxation in our DFT code (78 atoms): 278 s on 16 vCPUs (AMD EPYC).", "r²SCAN+rVV10 single point in our DFT code (78 atoms): 140 s on 60 vCPUs (AMD EPYC).", "r²SCAN+rVV10 single points on the whole and its two parts in our DFT code (78 atoms): 90 s on 16 vCPUs (AMD EPYC)."]}